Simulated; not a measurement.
{"formula": "FeIr2", "space_group": "Cmcm", "property": "plasma frequency and Fermi velocity", "method": {"name": "r²SCAN", "program": "The DFT code and BoltzTraP2 26.3.1", "known_error": "In our tests on 28 metals, its plasma frequencies missed the measured ones by 13% in the median and were mostly too high, most of all in the magnets Fe and FeSn, at 1.7 and 2.6 times the measured."}, "notes": ["BoltzTraP2 interpolated the bands from 2620 irreducible k-points. The sums over the Fermi surface are at 300 K, without spin–orbit coupling. The plasma frequency is Drude's, unscreened. All electrons are taken to have one mean free path λ, which isn't calculated. Correlations that make electrons heavier are left out.", "These are the figures of the magnetic order that is given, and can change much with that order.", "The remaining notes are on the crystal's structure and ground state.", "r²SCAN puts the magnetic metals Cr, Fe and Co too low in energy beside many of their compounds, so one that has been made can seem unstable, most of all where that element is among its competing phases.", "r²SCAN can give a metal moments that are too large, or that the real one lacks, and can choose the wrong order."], "caution": "The crystal's structure or ground state is in some doubt; see the notes after the results.", "structure": {"cell": {"a": 3.709, "b": 11.455, "c": 3.842}, "sites": [["Fe", "4c", 0, 0.0854, 0.25], ["Ir", "4c", 0, 0.4184, 0.25], ["Ir", "4c", 0, 0.7492, 0.25]], "relaxed_in": "r²SCAN", "starting_structure": "a calculated one from the Alexandria database"}, "values": {"plasma_frequency_eV": 3.49, "rms_fermi_velocity_1e5_m_per_s": 2.77, "resistivity_times_mean_free_path_1e-16_ohm_m2": 12.4, "lowest_plasma_frequency_eV": 3.16, "highest_plasma_frequency_eV": 4.06, "resistivity_times_mean_free_path_along_best_axis_1e-16_ohm_m2": 9.74, "resistivity_times_mean_free_path_along_worst_axis_1e-16_ohm_m2": 14.6}, "ground_state": {"method": "r²SCAN", "program": "dft", "energy_above_hull_meV_per_atom": 52, "magnetic_order": "antiferromagnetic"}, "notes_on_the_results": {"notes": ["The plasma frequency is 4.06 eV along a, 3.17 along c and 3.16 along b, with a root mean square of 3.49.", "The resistivity times λ is 9.74 × 10⁻¹⁶ Ω m² along a, 14.0 along c and 14.6 along b, with a harmonic mean of 12.4.", "The remaining notes are on the crystal's structure and ground state.", "In its magnetic order, a distortion shifts atoms by up to 0.01 Å, which is averaged out in the structure that is given."]}, "run_times": {"this_property": ["r²SCAN single point with band energies, 13 runs (12 atoms, 600 k-points, spin-polarised): from 19 s (bands at 124 k-points) to 51 s (bands at 454 k-points) on 16 vCPUs (AMD EPYC), summing to 8.1 min.", "BoltzTraP2, band interpolation and Boltzmann transport, 4 runs (12 atoms, 16 bands): from 5 s (124 irreducible k-points) to 35 s (2,620 irreducible k-points) on 4 vCPUs (Intel Xeon), summing to 53 s.", "Together these used 2.2 vCPU-hours."]}}